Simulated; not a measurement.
{"formula": "Sc6RhO12", "space_group": "R-3", "property": "Bader charges", "method": {"name": "r²SCAN, with Bader's analysis of the density", "program": "our DFT code", "known_error": "In our tests on over 100 crystals, our DFT code's and VASP's mean charges of an element differed by 0.01 e in the median, and by about 0.3 e at most, in perchlorates, where our DFT code's match a calculation with all the electrons."}, "notes": ["Sites are numbered by element in the order of the structure's list, and are given only where an element's atoms differ by 0.05 e or more.", "A Bader charge is not an oxidation state: in a salt it's usually smaller, and in an alloy it also counts how the atoms share the space.", "Our own script averages the atoms' charges, and gives any maximum of the density on a bond between two like atoms of a non-metal or metalloid to those atoms.", "The remaining notes are on the crystal's structure and ground state.", "r²SCAN can choose the wrong magnetic order, or give one to a crystal that really has none."], "caution": "The crystal's structure or ground state is in some doubt; see the notes after the results.", "values": {"mean_charges_e": {"Sc": 2.11, "Rh": 2.04, "O": -1.23}, "charges_of_unlike_sites_e": {"O1": -1.35, "O2": -1.1}, "mean_basin_volumes_Å3": {"Sc": 8.4, "Rh": 9.7, "O": 12.8}}, "structure": {"cell": {"a": 9.207, "c": 8.731}, "sites": [["Sc", "18f", 0.0357, 0.2512, 0.6404], ["Rh", "3a", 0, 0, 0], ["O", "18f", 0.026, 0.218, 0.3956], ["O", "18f", 0.029, 0.1891, 0.8816]], "relaxed_in": "r²SCAN", "starting_structure": "a calculated one from the Alexandria database"}, "ground_state": {"method": "r²SCAN", "program": "our DFT code", "energy_above_hull_meV_per_atom": 68, "magnetic_order": "antiferromagnetic"}, "notes_on_the_results": {"notes": ["The remaining notes are on the crystal's structure and ground state.", "Without a U, the gap in r²SCAN of a compound with moments on an open d shell can be several times too narrow.", "The ground state leaves out spin–orbit coupling, which is strong on Rh, and can change or remove the moments, and with them the order and any gap."]}, "run_times": {"this_property": ["Our DFT code, r²SCAN single point with Bader charges (38 atoms, 80 k-points, spin-polarised): 60 s on 16 vCPUs (AMD EPYC)."]}}